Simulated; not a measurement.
{"material": "amorphous Mg₀.₇La₀.₃O₁.₁₅ on 4H-SiC", "family": "amorphous insulators on GaN and silicon carbide", "design": {"channel": "4H-SiC", "host": "Mg", "guest": "La", "share": 0.3, "nitrogen": 0}, "what": "one periodic stack of amorphous Mg₀.₇La₀.₃O₁.₁₅ and 4H-SiC(0001), with two interfaces", "formula": "La14Mg33C120H24O66Si120", "method": "Quenched from the melt with the learned potential PET-MAD, and partly relaxed in r²SCAN with the channel's inner planes held. The barriers use this stack's line-up, HSE06 edges for the channel, and dielectric-dependent PBE0 edges for the vibrating glass. The channel is two mirrored halves, whose backs are capped with hydrogen and face each other across a gap.", "check_against_measurements": {"summary": "Barriers for holes were compared with 18 photoemission values from three groups, mostly of simple oxides on GaN. A change of insulator within one group's values was 0.63 eV off, against 1.03 eV for predicting no change, but among the metal oxides alone it was hardly better than predicting no change. Barriers for electrons failed the same check (1.6 eV off, no better than no change), and oxynitrides, the interface's own dipole and the other properties are unchecked.", "properties": {"barrier for holes": {"bar": "missed, with an error in a change of 0.63 eV, where 0.5 was allowed and predicting no change gives 1.03", "least_change_taken_as_resolved": "0.65 eV"}}, "failed": {"barrier for electrons": "an error in a change of 1.63 eV, against a bar of 0.50 and 1.60 for predicting no change"}}, "known_limit": "Against 12 measured cases on GaN and SiC, ten of this method's conduction edges were within about 0.8 eV, as often high as low. MgO's was about 3 eV too low, and that of an oxide of Al and Ti 1.5 eV too high. So a change in the barrier for electrons between insulators was no better than predicting none.", "caveats": ["By our own rule, a cell is partly crystallised if its cations' strongest Bragg peak is over half a perfect crystal's. Glassy ones have 0.15 to 0.4 of it, and some lie between.", "The hybrid's gaps of these glasses can miss those of real films by about 2 eV either way. Silica's is 9.9 eV against a measured 8.9 (Afanas'ev and Stesmans, 2000), and MgO's barriers on GaN are 2.3 eV for holes and 0.1 for electrons, against a measured 1.2 and 2.8 (Supardan and colleagues, 2019)."], "why_null": "On GaN, this method put the conduction edge about 3 eV too low for MgO, and 1.5 eV too high for an oxide of Al and Ti, so it gives no barrier for electrons for insulators like those.", "quench_ps": 13.8, "partly_crystallised": false, "strongest_bragg_peak_of_the_cations": 0.164, "barriers_ev": {"electrons": null, "holes": 2.105}, "r2scan_gap_at_one_k_point_ev": 0.949, "largest_force_left_ev_angstrom": 0.114, "structure_from_learned_potential": {"lattice_angstrom": [[9.228, 5.328, 0.0], [-9.228, 5.328, 0.0], [0.0, 0.0, 45.629]], "sites_fractional": [["Si", 0.002, 0.5031, 0.6002], ["Si", 0.1697, 0.8381, 0.6012], ["Si", 0.0028, 0.0015, 0.5998], ["Si", 0.1692, 0.34, 0.5999], ["Si", 0.3316, 0.6715, 0.6016], ["Si", 0.3397, 0.1736, 0.6003], ["Si", 0.5022, 0.5053, 0.6014], ["Si", 0.6668, 0.8352, 0.6018], ["Si", 0.5038, 0.0074, 0.6018], ["Si", 0.672, 0.3414, 0.5996], ["Si", 0.8359, 0.6709, 0.6006], ["Si", 0.8354, 0.1679, 0.6015], ["C", 0.1677, 0.6708, 0.5869], ["C", 0.3367, 0.0051, 0.5871], ["C", 0.1699, 0.1707, 0.5873], ["C", 0.3354, 0.5062, 0.587], ["C", 0.5013, 0.838, 0.5882], ["C", 0.503, 0.339, 0.5866], ["C", 0.6686, 0.6704, 0.5872], ["C", 0.8344, 0.0007, 0.5872], ["C", 0.67, 0.171, 0.5874], ["C", 0.837, 0.5059, 0.5863], ["C", 0.0027, 0.8361, 0.5867], ["C", 0.0007, 0.3351, 0.5867], ["Si", 0.1669, 0.6674, 0.5456], ["Si", 0.3341, 0.0008, 0.5456], ["Si", 0.1672, 0.1672, 0.5454], ["Si", 0.3337, 0.5014, 0.5456], ["Si", 0.5001, 0.8341, 0.5461], ["Si", 0.5003, 0.3343, 0.5454], ["Si", 0.6668, 0.6673, 0.5457], ["Si", 0.8331, 0.9997, 0.5457], ["Si", 0.6671, 0.167, 0.5457], ["Si", 0.834, 0.5012, 0.5452], ["Si", 0.0003, 0.8335, 0.5454], ["Si", 0.9998, 0.3334, 0.5454], ["C", 0.1667, 0.5, 0.5317], ["C", 0.3333, 0.8333, 0.5317], ["C", 0.1667, 1.0, 0.5317], ["C", 0.3333, 0.3333, 0.5317], ["C", 0.5, 0.6667, 0.5317], ["C", 0.5, 0.1667, 0.5317], ["C", 0.6667, 0.5, 0.5317], ["C", 0.8333, 0.8333, 0.5317], ["C", 0.6667, 1.0, 0.5317], ["C", 0.8333, 0.3333, 0.5317], ["C", 0.0, 0.6667, 0.5317], ["C", 0.0, 0.1667, 0.5317], ["Si", 0.1667, 0.5, 0.4902], ["Si", 0.3333, 0.8333, 0.4902], ["Si", 0.1667, 1.0, 0.4902], ["Si", 0.3333, 0.3333, 0.4902], ["Si", 0.5, 0.6667, 0.4902], ["Si", 0.5, 0.1667, 0.4902], ["Si", 0.6667, 0.5, 0.4902], ["Si", 0.8333, 0.8333, 0.4902], ["Si", 0.6667, 1.0, 0.4902], ["Si", 0.8333, 0.3333, 0.4902], ["Si", 0.0, 0.6667, 0.4902], ["Si", 0.0, 0.1667, 0.4902], ["C", 0.1667, 0.6667, 0.4764], ["C", 0.3333, 0.0, 0.4764], ["C", 0.1667, 0.1667, 0.4764], ["C", 0.3333, 0.5, 0.4764], ["C", 0.5, 0.8333, 0.4764], ["C", 0.5, 0.3333, 0.4764], ["C", 0.6667, 0.6667, 0.4764], ["C", 0.8333, 0.0, 0.4764], ["C", 0.6667, 0.1667, 0.4764], ["C", 0.8333, 0.5, 0.4764], ["C", 0.0, 0.8333, 0.4764], ["C", 0.0, 0.3333, 0.4764], ["Si", 0.1667, 0.6667, 0.435], ["Si", 0.3333, 0.0, 0.435], ["Si", 0.1667, 0.1667, 0.435], ["Si", 0.3333, 0.5, 0.435], ["Si", 0.5, 0.8333, 0.435], ["Si", 0.5, 0.3333, 0.435], ["Si", 0.6667, 0.6667, 0.435], ["Si", 0.8333, 0.0, 0.435], ["Si", 0.6667, 0.1667, 0.435], ["Si", 0.8333, 0.5, 0.435], ["Si", 0.0, 0.8333, 0.435], ["Si", 0.0, 0.3333, 0.435], ["C", 1.0, 0.5, 0.4214], ["C", 0.1667, 0.8333, 0.4214], ["C", 0.0, 0.0, 0.4214], ["C", 0.1667, 0.3333, 0.4214], ["C", 0.3333, 0.6667, 0.4214], ["C", 0.3333, 0.1667, 0.4214], ["C", 0.5, 0.5, 0.4214], ["C", 0.6667, 0.8333, 0.4214], ["C", 0.5, 1.0, 0.4214], ["C", 0.6667, 0.3333, 0.4214], ["C", 0.8333, 0.6667, 0.4214], ["C", 0.8333, 0.1667, 0.4214], ["Si", 1.0, 0.5, 0.3799], ["Si", 0.1667, 0.8333, 0.3799], ["Si", 0.0, 0.0, 0.3799], ["Si", 0.1667, 0.3333, 0.3799], ["Si", 0.3333, 0.6667, 0.3799], ["Si", 0.3333, 0.1667, 0.3799], ["Si", 0.5, 0.5, 0.3799], ["Si", 0.6667, 0.8333, 0.3799], ["Si", 0.5, 1.0, 0.3799], ["Si", 0.6667, 0.3333, 0.3799], ["Si", 0.8333, 0.6667, 0.3799], ["Si", 0.8333, 0.1667, 0.3799], ["C", 0.1667, 0.6667, 0.366], ["C", 0.3333, 0.0, 0.366], ["C", 0.1667, 0.1667, 0.366], ["C", 0.3333, 0.5, 0.366], ["C", 0.5, 0.8333, 0.366], ["C", 0.5, 0.3333, 0.366], ["C", 0.6667, 0.6667, 0.366], ["C", 0.8333, 0.0, 0.366], ["C", 0.6667, 0.1667, 0.366], ["C", 0.8333, 0.5, 0.366], ["C", 0.0, 0.8333, 0.366], ["C", 0.0, 0.3333, 0.366], ["H", 0.1667, 0.6667, 0.3426], ["H", 0.3333, 0.0, 0.3426], ["H", 0.1667, 0.1667, 0.3426], ["H", 0.3333, 0.5, 0.3426], ["H", 0.5, 0.8333, 0.3426], ["H", 0.5, 0.3333, 0.3426], ["H", 0.6667, 0.6667, 0.3426], ["H", 0.8333, 0.0, 0.3426], ["H", 0.6667, 0.1667, 0.3426], ["H", 0.8333, 0.5, 0.3426], ["H", 0.0, 0.8333, 0.3426], ["H", 0.0, 0.3333, 0.3426], ["Si", 0.0006, 0.4992, 0.0002], ["Si", 0.1692, 0.8347, 0.0004], ["Si", 0.0018, 0.0004, 0.0004], ["Si", 0.1655, 0.3296, 0.9992], ["Si", 0.3337, 0.6659, 0.0004], ["Si", 0.3313, 0.1648, 0.9987], ["Si", 0.4989, 0.4995, 0.9981], ["Si", 0.6662, 0.8332, 0.0012], ["Si", 0.4976, 0.9963, 0.9994], ["Si", 0.661, 0.3314, 0.9993], ["Si", 0.8324, 0.6668, 0.9986], ["Si", 0.8328, 0.1658, 0.0024], ["C", 0.1664, 0.6654, 0.0141], ["C", 0.3348, 0.001, 0.0141], ["C", 0.1665, 0.166, 0.0139], ["C", 0.3318, 0.4978, 0.0133], ["C", 0.4995, 0.8322, 0.0143], ["C", 0.4973, 0.3324, 0.0134], ["C", 0.667, 0.6662, 0.0136], ["C", 0.8338, 0.9995, 0.0145], ["C", 0.6639, 0.1658, 0.0135], ["C", 0.832, 0.4991, 0.0126], ["C", 0.9988, 0.8316, 0.0136], ["C", 0.0012, 0.3337, 0.0142], ["Si", 0.1666, 0.6663, 0.0552], ["Si", 0.3339, 0.0006, 0.055], ["Si", 0.1671, 0.1668, 0.055], ["Si", 0.3331, 0.4993, 0.0547], ["Si", 0.4996, 0.833, 0.0553], ["Si", 0.4993, 0.3331, 0.0546], ["Si", 0.6668, 0.6662, 0.0549], ["Si", 0.8336, 0.0001, 0.0556], ["Si", 0.6661, 0.1666, 0.0551], ["Si", 0.8329, 0.5002, 0.0546], ["Si", 0.9995, 0.8328, 0.0549], ["Si", 0.0003, 0.3333, 0.0554], ["C", 0.1667, 0.5, 0.0689], ["C", 0.3333, 0.8333, 0.0689], ["C", 0.1667, 1.0, 0.0689], ["C", 0.3333, 0.3333, 0.0689], ["C", 0.5, 0.6667, 0.0689], ["C", 0.5, 0.1667, 0.0689], ["C", 0.6667, 0.5, 0.0689], ["C", 0.8333, 0.8333, 0.0689], ["C", 0.6667, 1.0, 0.0689], ["C", 0.8333, 0.3333, 0.0689], ["C", 0.0, 0.6667, 0.0689], ["C", 0.0, 0.1667, 0.0689], ["Si", 0.1667, 0.5, 0.1104], ["Si", 0.3333, 0.8333, 0.1104], ["Si", 0.1667, 1.0, 0.1104], ["Si", 0.3333, 0.3333, 0.1104], ["Si", 0.5, 0.6667, 0.1104], ["Si", 0.5, 0.1667, 0.1104], ["Si", 0.6667, 0.5, 0.1104], ["Si", 0.8333, 0.8333, 0.1104], ["Si", 0.6667, 1.0, 0.1104], ["Si", 0.8333, 0.3333, 0.1104], ["Si", 0.0, 0.6667, 0.1104], ["Si", 0.0, 0.1667, 0.1104], ["C", 0.1667, 0.6667, 0.1242], ["C", 0.3333, 0.0, 0.1242], ["C", 0.1667, 0.1667, 0.1242], ["C", 0.3333, 0.5, 0.1242], ["C", 0.5, 0.8333, 0.1242], ["C", 0.5, 0.3333, 0.1242], ["C", 0.6667, 0.6667, 0.1242], ["C", 0.8333, 0.0, 0.1242], ["C", 0.6667, 0.1667, 0.1242], ["C", 0.8333, 0.5, 0.1242], ["C", 0.0, 0.8333, 0.1242], ["C", 0.0, 0.3333, 0.1242], ["Si", 0.1667, 0.6667, 0.1656], ["Si", 0.3333, 0.0, 0.1656], ["Si", 0.1667, 0.1667, 0.1656], ["Si", 0.3333, 0.5, 0.1656], ["Si", 0.5, 0.8333, 0.1656], ["Si", 0.5, 0.3333, 0.1656], ["Si", 0.6667, 0.6667, 0.1656], ["Si", 0.8333, 0.0, 0.1656], ["Si", 0.6667, 0.1667, 0.1656], ["Si", 0.8333, 0.5, 0.1656], ["Si", 0.0, 0.8333, 0.1656], ["Si", 0.0, 0.3333, 0.1656], ["C", 1.0, 0.5, 0.1792], ["C", 0.1667, 0.8333, 0.1792], ["C", 0.0, 0.0, 0.1792], ["C", 0.1667, 0.3333, 0.1792], ["C", 0.3333, 0.6667, 0.1792], ["C", 0.3333, 0.1667, 0.1792], ["C", 0.5, 0.5, 0.1792], ["C", 0.6667, 0.8333, 0.1792], ["C", 0.5, 1.0, 0.1792], ["C", 0.6667, 0.3333, 0.1792], ["C", 0.8333, 0.6667, 0.1792], ["C", 0.8333, 0.1667, 0.1792], ["Si", 1.0, 0.5, 0.2207], ["Si", 0.1667, 0.8333, 0.2207], ["Si", 0.0, 0.0, 0.2207], ["Si", 0.1667, 0.3333, 0.2207], ["Si", 0.3333, 0.6667, 0.2207], ["Si", 0.3333, 0.1667, 0.2207], ["Si", 0.5, 0.5, 0.2207], ["Si", 0.6667, 0.8333, 0.2207], ["Si", 0.5, 1.0, 0.2207], ["Si", 0.6667, 0.3333, 0.2207], ["Si", 0.8333, 0.6667, 0.2207], ["Si", 0.8333, 0.1667, 0.2207], ["C", 0.1667, 0.6667, 0.2345], ["C", 0.3333, 0.0, 0.2345], ["C", 0.1667, 0.1667, 0.2345], ["C", 0.3333, 0.5, 0.2345], ["C", 0.5, 0.8333, 0.2345], ["C", 0.5, 0.3333, 0.2345], ["C", 0.6667, 0.6667, 0.2345], ["C", 0.8333, 0.0, 0.2345], ["C", 0.6667, 0.1667, 0.2345], ["C", 0.8333, 0.5, 0.2345], ["C", 0.0, 0.8333, 0.2345], ["C", 0.0, 0.3333, 0.2345], ["H", 0.1667, 0.6667, 0.258], ["H", 0.3333, 0.0, 0.258], ["H", 0.1667, 0.1667, 0.258], ["H", 0.3333, 0.5, 0.258], ["H", 0.5, 0.8333, 0.258], ["H", 0.5, 0.3333, 0.258], ["H", 0.6667, 0.6667, 0.258], ["H", 0.8333, 0.0, 0.258], ["H", 0.6667, 0.1667, 0.258], ["H", 0.8333, 0.5, 0.258], ["H", 0.0, 0.8333, 0.258], ["H", 0.0, 0.3333, 0.258], ["O", 0.7565, 0.0379, 0.74], ["Mg", 0.6023, 0.5741, 0.826], ["O", 0.1793, 0.166, 0.6834], ["O", 0.6097, 0.6513, 0.9057], ["Mg", 0.1062, 0.429, 0.8775], ["O", 0.7714, 0.4361, 0.9107], ["Mg", 0.5422, 0.012, 0.8426], ["O", 0.2515, 0.9296, 0.6924], ["O", 0.6788, 0.3539, 0.6352], ["O", 0.1736, 0.5824, 0.908], ["O", 0.8798, 0.9414, 0.9073], ["O", 0.8396, 0.6749, 0.6369], ["Mg", 0.7938, 0.7713, 0.8829], ["O", 0.6297, 0.2312, 0.6925], ["O", 0.4872, 0.8372, 0.6872], ["La", 0.7529, 0.4088, 0.7304], ["Mg", 0.5273, 0.2001, 0.656], ["O", 0.3482, 0.1787, 0.7954], ["La", 0.1385, 0.1448, 0.9244], ["La", 0.2168, 0.2657, 0.8154], ["O", 0.505, 0.0203, 0.6382], ["O", 0.205, 0.5896, 0.7943], ["O", 0.549, 0.4231, 0.8544], ["Mg", 0.8339, 0.8465, 0.945], ["O", 0.365, 0.8316, 0.8311], ["La", 0.705, 0.0673, 0.6835], ["O", 0.3259, 0.6793, 0.6377], ["Mg", 0.5522, 0.7827, 0.7786], ["Mg", 0.0159, 0.1034, 0.7104], ["O", 0.6737, 0.8421, 0.9654], ["O", 0.2915, 0.476, 0.8572], ["O", 0.83, 0.6698, 0.9619], ["O", 0.6658, 0.4902, 0.7951], ["Mg", 0.8186, 0.0674, 0.8897], ["O", 0.351, 0.501, 0.6841], ["Mg", 0.2818, 0.8082, 0.7908], ["O", 0.3359, 0.666, 0.9646], ["O", 0.5004, 0.9892, 0.964], ["Mg", 0.9051, 0.0535, 0.7684], ["O", 0.4796, 0.611, 0.8025], ["O", 0.7789, 0.6489, 0.7405], ["O", 0.1692, 0.341, 0.6359], ["Mg", 0.8346, 0.1985, 0.8268], ["O", 0.1263, 0.7811, 0.7609], ["La", 0.1855, 0.8945, 0.859], ["O", 0.1805, 0.8517, 0.6368], ["Mg", 0.3389, 0.6307, 0.8272], ["O", 0.989, 0.256, 0.9034], ["Mg", 0.1896, 0.0178, 0.6593], ["Mg", 0.8423, 0.5116, 0.655], ["La", 0.3248, 0.1452, 0.7429], ["O", 0.0064, 0.4929, 0.9641], ["O", 0.5307, 0.6887, 0.7405], ["O", 0.9466, 0.7178, 0.8848], ["Mg", 0.3597, 0.5117, 0.725], ["Mg", 0.6484, 0.494, 0.9383], ["O", 0.3951, 0.3783, 0.7466], ["La", 0.8953, 0.7094, 0.7879], ["O", 0.9579, 0.1323, 0.8079], ["O", 0.2056, 0.9517, 0.9089], ["Mg", 0.6236, 0.078, 0.7658], ["O", 0.507, 0.5065, 0.9633], ["O", 0.952, 0.3882, 0.8456], ["O", 0.9968, 0.9993, 0.965], ["O", 0.6571, 0.0507, 0.9141], ["O", 0.8689, 0.8949, 0.6964], ["Mg", 0.8343, 0.8343, 0.6555], ["La", 0.8192, 0.2735, 0.9362], ["Mg", 0.4489, 0.4821, 0.8847], ["Mg", 0.0159, 0.5102, 0.8105], ["O", 0.6497, 0.154, 0.809], ["O", 0.6651, 0.828, 0.6383], ["O", 0.9166, 0.4735, 0.7711], ["Mg", 0.1811, 0.4988, 0.9451], ["O", 0.2289, 0.5969, 0.7245], ["La", 0.123, 0.4869, 0.6773], ["O", 0.5688, 0.2194, 0.7551], ["La", 0.8112, 0.5031, 0.8621], ["O", 0.9647, 0.2373, 0.6915], ["La", 0.5148, 0.8025, 0.9292], ["O", 0.8416, 0.1575, 0.6371], ["O", 0.9983, 0.502, 0.6357], ["Mg", 0.1138, 0.5817, 0.7568], ["O", 0.0061, 0.9977, 0.6365], ["Mg", 0.7371, 0.8161, 0.7316], ["O", 0.4528, 0.8851, 0.7655], ["O", 0.1758, 0.8371, 0.9656], ["La", 0.0335, 0.7908, 0.714], ["La", 0.4396, 0.1045, 0.9255], ["O", 0.0646, 0.0519, 0.7477], ["O", 0.7334, 0.0184, 0.8509], ["Mg", 0.3439, 0.857, 0.6611], ["Mg", 0.4046, 0.228, 0.8662], ["O", 0.1542, 0.3241, 0.9633], ["Mg", 0.4138, 0.7862, 0.7266], ["O", 0.3845, 0.294, 0.9056], ["O", 0.351, 0.1838, 0.6372], ["Mg", 0.4826, 0.6719, 0.66], ["O", 0.7754, 0.7445, 0.8404], ["O", 0.2008, 0.1227, 0.8523], ["O", 0.0156, 0.6792, 0.8268], ["O", 0.4452, 0.0747, 0.8704], ["Mg", 0.0193, 0.1723, 0.6551], ["Mg", 0.3298, 0.3446, 0.6594], ["Mg", 0.8084, 0.9278, 0.8241], ["O", 0.4951, 0.5072, 0.6369], ["O", 0.9345, 0.5583, 0.6943], ["O", 0.6546, 0.3279, 0.9634], ["Mg", 0.5594, 0.5422, 0.7654], ["La", 0.0493, 0.6992, 0.9282], ["O", 0.3211, 0.1591, 0.9634], ["Mg", 0.5635, 0.274, 0.7962], ["O", 0.7652, 0.8555, 0.7828]]}, "structure_after_r2scan": {"lattice_angstrom": [[9.228, 5.328, 0.0], [-9.228, 5.328, 0.0], [0.0, 0.0, 45.629]], "sites_fractional": [["Si", 0.0009, 0.501, 0.6], ["Si", 0.1678, 0.8355, 0.6009], ["Si", 0.001, 0.999, 0.5995], ["Si", 0.1669, 0.3368, 0.5997], ["Si", 0.3294, 0.6686, 0.6011], ["Si", 0.3369, 0.1703, 0.5999], ["Si", 0.5009, 0.5023, 0.6011], ["Si", 0.6648, 0.833, 0.6014], ["Si", 0.5016, 0.0038, 0.6013], ["Si", 0.6701, 0.3384, 0.5994], ["Si", 0.8342, 0.668, 0.6002], ["Si", 0.8334, 0.1656, 0.6012], ["C", 0.166, 0.6686, 0.5866], ["C", 0.3351, 0.0025, 0.5869], ["C", 0.168, 0.1682, 0.587], ["C", 0.3338, 0.5033, 0.587], ["C", 0.4996, 0.8354, 0.5879], ["C", 0.5014, 0.3362, 0.5865], ["C", 0.6672, 0.6683, 0.5871], ["C", 0.833, 0.9988, 0.5871], ["C", 0.6681, 0.1684, 0.5872], ["C", 0.8355, 0.5032, 0.5861], ["C", 0.0011, 0.8338, 0.5866], ["C", 0.9992, 0.3332, 0.5866], ["Si", 0.1666, 0.667, 0.5455], ["Si", 0.3338, 0.0004, 0.5456], ["Si", 0.1669, 0.1668, 0.5454], ["Si", 0.3334, 0.5009, 0.5457], ["Si", 0.4999, 0.8337, 0.546], ["Si", 0.5001, 0.3338, 0.5454], ["Si", 0.6666, 0.6669, 0.5457], ["Si", 0.8329, 0.9993, 0.5456], ["Si", 0.6668, 0.1666, 0.5457], ["Si", 0.8338, 0.5007, 0.5452], ["Si", 0.0001, 0.833, 0.5454], ["Si", 0.9996, 0.3332, 0.5455], ["C", 0.1667, 0.5, 0.5317], ["C", 0.3333, 0.8333, 0.5317], ["C", 0.1667, 1.0, 0.5317], ["C", 0.3333, 0.3333, 0.5317], ["C", 0.5, 0.6667, 0.5317], ["C", 0.5, 0.1667, 0.5317], ["C", 0.6667, 0.5, 0.5317], ["C", 0.8333, 0.8333, 0.5317], ["C", 0.6667, 1.0, 0.5317], ["C", 0.8333, 0.3333, 0.5317], ["C", 0.0, 0.6667, 0.5317], ["C", 0.0, 0.1667, 0.5317], ["Si", 0.1667, 0.5, 0.4902], ["Si", 0.3333, 0.8333, 0.4902], ["Si", 0.1667, 1.0, 0.4902], ["Si", 0.3333, 0.3333, 0.4902], ["Si", 0.5, 0.6667, 0.4902], ["Si", 0.5, 0.1667, 0.4902], ["Si", 0.6667, 0.5, 0.4902], ["Si", 0.8333, 0.8333, 0.4902], ["Si", 0.6667, 1.0, 0.4902], ["Si", 0.8333, 0.3333, 0.4902], ["Si", 0.0, 0.6667, 0.4902], ["Si", 0.0, 0.1667, 0.4902], ["C", 0.1667, 0.6667, 0.4764], ["C", 0.3333, 0.0, 0.4764], ["C", 0.1667, 0.1667, 0.4764], ["C", 0.3333, 0.5, 0.4764], ["C", 0.5, 0.8333, 0.4764], ["C", 0.5, 0.3333, 0.4764], ["C", 0.6667, 0.6667, 0.4764], ["C", 0.8333, 0.0, 0.4764], ["C", 0.6667, 0.1667, 0.4764], ["C", 0.8333, 0.5, 0.4764], ["C", 0.0, 0.8333, 0.4764], ["C", 0.0, 0.3333, 0.4764], ["Si", 0.1667, 0.6667, 0.435], ["Si", 0.3333, 0.0, 0.435], ["Si", 0.1667, 0.1667, 0.435], ["Si", 0.3333, 0.5, 0.435], ["Si", 0.5, 0.8333, 0.435], ["Si", 0.5, 0.3333, 0.435], ["Si", 0.6667, 0.6667, 0.435], ["Si", 0.8333, 0.0, 0.435], ["Si", 0.6667, 0.1667, 0.435], ["Si", 0.8333, 0.5, 0.435], ["Si", 0.0, 0.8333, 0.435], ["Si", 0.0, 0.3333, 0.435], ["C", 1.0, 0.5, 0.4214], ["C", 0.1667, 0.8333, 0.4214], ["C", 0.0, 0.0, 0.4214], ["C", 0.1667, 0.3333, 0.4214], ["C", 0.3333, 0.6667, 0.4214], ["C", 0.3333, 0.1667, 0.4214], ["C", 0.5, 0.5, 0.4214], ["C", 0.6667, 0.8333, 0.4214], ["C", 0.5, 1.0, 0.4214], ["C", 0.6667, 0.3333, 0.4214], ["C", 0.8333, 0.6667, 0.4214], ["C", 0.8333, 0.1667, 0.4214], ["Si", 1.0, 0.5, 0.3799], ["Si", 0.1667, 0.8333, 0.3799], ["Si", 0.0, 0.0, 0.3799], ["Si", 0.1667, 0.3333, 0.3799], ["Si", 0.3333, 0.6667, 0.3799], ["Si", 0.3333, 0.1667, 0.3799], ["Si", 0.5, 0.5, 0.3799], ["Si", 0.6667, 0.8333, 0.3799], ["Si", 0.5, 1.0, 0.3799], ["Si", 0.6667, 0.3333, 0.3799], ["Si", 0.8333, 0.6667, 0.3799], ["Si", 0.8333, 0.1667, 0.3799], ["C", 0.1667, 0.6667, 0.366], ["C", 0.3333, 0.0, 0.366], ["C", 0.1667, 0.1667, 0.366], ["C", 0.3333, 0.5, 0.366], ["C", 0.5, 0.8333, 0.366], ["C", 0.5, 0.3333, 0.366], ["C", 0.6667, 0.6667, 0.366], ["C", 0.8333, 0.0, 0.366], ["C", 0.6667, 0.1667, 0.366], ["C", 0.8333, 0.5, 0.366], ["C", 0.0, 0.8333, 0.366], ["C", 0.0, 0.3333, 0.366], ["H", 0.1667, 0.6667, 0.3426], ["H", 0.3333, 0.0, 0.3426], ["H", 0.1667, 0.1667, 0.3426], ["H", 0.3333, 0.5, 0.3426], ["H", 0.5, 0.8333, 0.3426], ["H", 0.5, 0.3333, 0.3426], ["H", 0.6667, 0.6667, 0.3426], ["H", 0.8333, 0.0, 0.3426], ["H", 0.6667, 0.1667, 0.3426], ["H", 0.8333, 0.5, 0.3426], ["H", 0.0, 0.8333, 0.3426], ["H", 0.0, 0.3333, 0.3426], ["Si", 0.9974, 0.4978, 0.0], ["Si", 0.1689, 0.8329, 0.9995], ["Si", 0.0025, 0.9992, 0.0005], ["Si", 0.1656, 0.3273, 0.9988], ["Si", 0.3313, 0.6633, 0.9997], ["Si", 0.3303, 0.1633, 0.9985], ["Si", 0.4977, 0.4983, 0.9982], ["Si", 0.663, 0.8293, 0.0014], ["Si", 0.4964, 0.9936, 0.9993], ["Si", 0.66, 0.3325, 0.9994], ["Si", 0.8309, 0.6644, 0.9989], ["Si", 0.832, 0.1636, 0.0092], ["C", 0.1647, 0.6633, 0.0136], ["C", 0.3342, 0.9994, 0.0137], ["C", 0.1658, 0.1647, 0.0139], ["C", 0.3302, 0.4962, 0.013], ["C", 0.4974, 0.8296, 0.014], ["C", 0.496, 0.331, 0.0134], ["C", 0.6659, 0.6646, 0.0138], ["C", 0.8325, 0.9968, 0.0146], ["C", 0.6643, 0.165, 0.0132], ["C", 0.8307, 0.4977, 0.0129], ["C", 0.9988, 0.8305, 0.0132], ["C", 1.0, 0.3317, 0.0139], ["Si", 0.1663, 0.6664, 0.0548], ["Si", 0.3333, 0.9997, 0.0547], ["Si", 0.1676, 0.1666, 0.0549], ["Si", 0.3331, 0.4989, 0.0545], ["Si", 0.4983, 0.8317, 0.0552], ["Si", 0.4989, 0.3333, 0.0546], ["Si", 0.6661, 0.6656, 0.0549], ["Si", 0.8334, 0.9987, 0.0564], ["Si", 0.6653, 0.1666, 0.0559], ["Si", 0.8328, 0.5006, 0.0547], ["Si", 0.0001, 0.8326, 0.0547], ["Si", 0.0011, 0.334, 0.0561], ["C", 0.1667, 0.5, 0.0689], ["C", 0.3333, 0.8333, 0.0689], ["C", 0.1667, 1.0, 0.0689], ["C", 0.3333, 0.3333, 0.0689], ["C", 0.5, 0.6667, 0.0689], ["C", 0.5, 0.1667, 0.0689], ["C", 0.6667, 0.5, 0.0689], ["C", 0.8333, 0.8333, 0.0689], ["C", 0.6667, 1.0, 0.0689], ["C", 0.8333, 0.3333, 0.0689], ["C", 0.0, 0.6667, 0.0689], ["C", 0.0, 0.1667, 0.0689], ["Si", 0.1667, 0.5, 0.1104], ["Si", 0.3333, 0.8333, 0.1104], ["Si", 0.1667, 1.0, 0.1104], ["Si", 0.3333, 0.3333, 0.1104], ["Si", 0.5, 0.6667, 0.1104], ["Si", 0.5, 0.1667, 0.1104], ["Si", 0.6667, 0.5, 0.1104], ["Si", 0.8333, 0.8333, 0.1104], ["Si", 0.6667, 1.0, 0.1104], ["Si", 0.8333, 0.3333, 0.1104], ["Si", 0.0, 0.6667, 0.1104], ["Si", 0.0, 0.1667, 0.1104], ["C", 0.1667, 0.6667, 0.1242], ["C", 0.3333, 0.0, 0.1242], ["C", 0.1667, 0.1667, 0.1242], ["C", 0.3333, 0.5, 0.1242], ["C", 0.5, 0.8333, 0.1242], ["C", 0.5, 0.3333, 0.1242], ["C", 0.6667, 0.6667, 0.1242], ["C", 0.8333, 0.0, 0.1242], ["C", 0.6667, 0.1667, 0.1242], ["C", 0.8333, 0.5, 0.1242], ["C", 0.0, 0.8333, 0.1242], ["C", 0.0, 0.3333, 0.1242], ["Si", 0.1667, 0.6667, 0.1656], ["Si", 0.3333, 0.0, 0.1656], ["Si", 0.1667, 0.1667, 0.1656], ["Si", 0.3333, 0.5, 0.1656], ["Si", 0.5, 0.8333, 0.1656], ["Si", 0.5, 0.3333, 0.1656], ["Si", 0.6667, 0.6667, 0.1656], ["Si", 0.8333, 0.0, 0.1656], ["Si", 0.6667, 0.1667, 0.1656], ["Si", 0.8333, 0.5, 0.1656], ["Si", 0.0, 0.8333, 0.1656], ["Si", 0.0, 0.3333, 0.1656], ["C", 1.0, 0.5, 0.1792], ["C", 0.1667, 0.8333, 0.1792], ["C", 0.0, 0.0, 0.1792], ["C", 0.1667, 0.3333, 0.1792], ["C", 0.3333, 0.6667, 0.1792], ["C", 0.3333, 0.1667, 0.1792], ["C", 0.5, 0.5, 0.1792], ["C", 0.6667, 0.8333, 0.1792], ["C", 0.5, 1.0, 0.1792], ["C", 0.6667, 0.3333, 0.1792], ["C", 0.8333, 0.6667, 0.1792], ["C", 0.8333, 0.1667, 0.1792], ["Si", 1.0, 0.5, 0.2207], ["Si", 0.1667, 0.8333, 0.2207], ["Si", 0.0, 0.0, 0.2207], ["Si", 0.1667, 0.3333, 0.2207], ["Si", 0.3333, 0.6667, 0.2207], ["Si", 0.3333, 0.1667, 0.2207], ["Si", 0.5, 0.5, 0.2207], ["Si", 0.6667, 0.8333, 0.2207], ["Si", 0.5, 1.0, 0.2207], ["Si", 0.6667, 0.3333, 0.2207], ["Si", 0.8333, 0.6667, 0.2207], ["Si", 0.8333, 0.1667, 0.2207], ["C", 0.1667, 0.6667, 0.2345], ["C", 0.3333, 0.0, 0.2345], ["C", 0.1667, 0.1667, 0.2345], ["C", 0.3333, 0.5, 0.2345], ["C", 0.5, 0.8333, 0.2345], ["C", 0.5, 0.3333, 0.2345], ["C", 0.6667, 0.6667, 0.2345], ["C", 0.8333, 0.0, 0.2345], ["C", 0.6667, 0.1667, 0.2345], ["C", 0.8333, 0.5, 0.2345], ["C", 0.0, 0.8333, 0.2345], ["C", 0.0, 0.3333, 0.2345], ["H", 0.1667, 0.6667, 0.258], ["H", 0.3333, 0.0, 0.258], ["H", 0.1667, 0.1667, 0.258], ["H", 0.3333, 0.5, 0.258], ["H", 0.5, 0.8333, 0.258], ["H", 0.5, 0.3333, 0.258], ["H", 0.6667, 0.6667, 0.258], ["H", 0.8333, 0.0, 0.258], ["H", 0.6667, 0.1667, 0.258], ["H", 0.8333, 0.5, 0.258], ["H", 0.0, 0.8333, 0.258], ["H", 0.0, 0.3333, 0.258], ["O", 0.7427, 0.0114, 0.7398], ["Mg", 0.5819, 0.546, 0.8246], ["O", 0.1787, 0.1606, 0.6847], ["O", 0.5896, 0.6221, 0.9048], ["Mg", 0.0852, 0.4083, 0.8769], ["O", 0.7574, 0.4168, 0.9105], ["Mg", 0.5199, 0.9825, 0.8422], ["O", 0.2418, 0.921, 0.693], ["O", 0.6759, 0.3484, 0.635], ["O", 0.1496, 0.5649, 0.9071], ["O", 0.8532, 0.9177, 0.9076], ["O", 0.8373, 0.6702, 0.6365], ["Mg", 0.774, 0.7485, 0.8829], ["O", 0.6122, 0.2126, 0.6919], ["O", 0.4787, 0.8267, 0.6872], ["La", 0.7213, 0.3925, 0.7294], ["Mg", 0.5215, 0.1937, 0.6548], ["O", 0.3398, 0.191, 0.7907], ["La", 0.1262, 0.1366, 0.9239], ["La", 0.1952, 0.2438, 0.8152], ["O", 0.5012, 0.014, 0.6378], ["O", 0.1808, 0.5559, 0.7936], ["O", 0.5289, 0.3936, 0.853], ["Mg", 0.8332, 0.84, 0.9461], ["O", 0.3427, 0.8014, 0.8306], ["La", 0.6948, 0.055, 0.6819], ["O", 0.3224, 0.6755, 0.6371], ["Mg", 0.5376, 0.759, 0.7784], ["Mg", 0.0069, 0.0924, 0.7103], ["O", 0.6746, 0.8397, 0.9657], ["O", 0.2695, 0.448, 0.8567], ["O", 0.8276, 0.664, 0.9621], ["O", 0.6556, 0.4721, 0.7936], ["Mg", 0.802, 0.0495, 0.8893], ["O", 0.3431, 0.4957, 0.6822], ["Mg", 0.2633, 0.7772, 0.7899], ["O", 0.3316, 0.6612, 0.9636], ["O", 0.5083, 0.9927, 0.9641], ["Mg", 0.8907, 0.0296, 0.7685], ["O", 0.4581, 0.5822, 0.801], ["O", 0.7727, 0.6437, 0.7397], ["O", 0.1641, 0.3329, 0.6357], ["Mg", 0.8106, 0.1708, 0.827], ["O", 0.1098, 0.7552, 0.7606], ["La", 0.165, 0.8614, 0.8592], ["O", 0.1779, 0.8488, 0.6365], ["Mg", 0.3173, 0.6013, 0.8261], ["O", 0.9734, 0.236, 0.9032], ["Mg", 0.184, 0.0116, 0.6594], ["Mg", 0.8389, 0.5065, 0.6544], ["La", 0.319, 0.1331, 0.7378], ["O", 0.9971, 0.4826, 0.9641], ["O", 0.5203, 0.6721, 0.7398], ["O", 0.9274, 0.6962, 0.885], ["Mg", 0.3613, 0.4946, 0.7225], ["Mg", 0.6366, 0.4816, 0.938], ["O", 0.4458, 0.3771, 0.7352], ["La", 0.8835, 0.6899, 0.7871], ["O", 0.9371, 0.109, 0.8081], ["O", 0.1782, 0.9326, 0.909], ["Mg", 0.6089, 0.0524, 0.7655], ["O", 0.5052, 0.5065, 0.9633], ["O", 0.9274, 0.3613, 0.8453], ["O", 0.992, 0.9984, 0.9651], ["O", 0.6426, 0.0351, 0.9133], ["O", 0.8627, 0.8853, 0.6954], ["Mg", 0.8303, 0.8286, 0.6544], ["La", 0.7999, 0.2602, 0.9354], ["Mg", 0.4301, 0.4546, 0.8832], ["Mg", 0.9908, 0.4793, 0.8092], ["O", 0.6261, 0.1281, 0.8092], ["O", 0.6616, 0.8257, 0.6379], ["O", 0.8941, 0.4497, 0.7694], ["Mg", 0.1719, 0.4928, 0.9446], ["O", 0.2197, 0.5724, 0.7247], ["La", 0.1144, 0.474, 0.677], ["O", 0.5542, 0.1896, 0.7541], ["La", 0.7933, 0.4839, 0.8609], ["O", 0.9556, 0.2251, 0.6913], ["La", 0.5183, 0.7883, 0.9288], ["O", 0.8378, 0.1536, 0.6367], ["O", 0.9968, 0.4995, 0.6355], ["Mg", 0.0925, 0.5522, 0.7554], ["O", 0.0034, 0.9939, 0.6362], ["Mg", 0.724, 0.8045, 0.7297], ["O", 0.4372, 0.8598, 0.7657], ["O", 0.1769, 0.8336, 0.9645], ["La", 0.0196, 0.7755, 0.7139], ["La", 0.4112, 0.0724, 0.9261], ["O", 0.0577, 0.0428, 0.7477], ["O", 0.7117, 0.9899, 0.851], ["Mg", 0.3379, 0.8497, 0.6605], ["Mg", 0.3863, 0.1966, 0.8649], ["O", 0.1484, 0.3197, 0.9631], ["Mg", 0.4014, 0.7656, 0.7263], ["O", 0.3616, 0.2659, 0.9038], ["O", 0.3448, 0.1776, 0.6368], ["Mg", 0.4774, 0.6659, 0.6588], ["O", 0.7535, 0.7154, 0.8407], ["O", 0.1847, 0.0857, 0.8492], ["O", 0.9952, 0.6498, 0.8268], ["O", 0.4232, 0.0409, 0.8712], ["Mg", 0.0132, 0.1649, 0.6548], ["Mg", 0.3269, 0.339, 0.6587], ["Mg", 0.7897, 0.9011, 0.8246], ["O", 0.494, 0.5028, 0.6366], ["O", 0.9212, 0.5436, 0.6946], ["O", 0.6527, 0.3272, 0.9638], ["Mg", 0.558, 0.5303, 0.7633], ["La", 0.0322, 0.6843, 0.9285], ["O", 0.3173, 0.1567, 0.9632], ["Mg", 0.5483, 0.2545, 0.7943], ["O", 0.7498, 0.8319, 0.7837]]}, "definitions": "The barrier for holes is the channel's valence edge less the insulator's, and that for electrons is the insulator's conduction edge less the channel's. By our own rule, the glass's valence edge passes over one filled level for every 20 anions, which in oxides usually puts it 0.2 to 0.7 eV under the highest, and with nitrogen can put it further. Its conduction edge passes over up to as many empty levels that are spread over fewer than ten atoms.", "run_times": ["r²SCAN and HSE06 on the channel's crystal (8 atoms): 8 s on 16 vCPUs (Intel Xeon).", "melt, quench and vibrations of the glass with PET-MAD, 6 runs (114 atoms): 1,351 to 1,488 s each on 4 vCPUs (Intel Xeon).", "r²SCAN relaxation of the glass in the DFT code, 6 runs (114 atoms): 117 to 315 s each on 16 vCPUs (AMD EPYC, Intel Xeon).", "levels of the glass in the DFT code, once with HSE06 and twice with dielectric-dependent PBE0, 6 runs (114 atoms): 293 to 577 s each on 16 vCPUs (AMD EPYC, Intel Xeon).", "melt and quench of the insulator on the channel with PET-MAD, 10 runs (281 atoms): 624 to 1,552 s each on 16 vCPUs (AMD EPYC, Intel Xeon).", "r²SCAN relaxation of the stack in the DFT code, 10 runs (377 atoms): 259 to 656 s each on 16 vCPUs (Intel Xeon)."]}